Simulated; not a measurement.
{"material": "Cd(0001) on MoSi₂(101) (molybdenum disilicide structure)", "family": "metal films on silicides and a germanide", "design": {"metal": "Cd(0001)", "substrate": "MoSi2(101)"}, "interface": "Cd(0001) on MoSi₂(101) (molybdenum disilicide structure)", "metal_structure": "hcp", "model": "A clean film on a clean face, at 0 K. It is strained to a common cell with at least six of its atoms to a layer, and never to a smaller one or a multiple of that, even where the two lattices match, so it usually meets the face at many different sites. The work of adhesion is the work to part them, or twice the metal's surface energy if that is less. The contact angle follows from it by the Young–Dupré equation.", "method": "r²SCAN+rVV10 with PAW at 450 eV, in the DFT code. The learned potential PET-MAD searched for the face's reconstruction and the film's placing, and DFT relaxed the lowest that it found, with the ceramic's lower half held and the film's outer layers rigid. There is no dipole correction. Each material's crystal and surface energy, and an insulator's band edges, were calculated once beforehand, and aren't among this design's timed runs.", "check_against_measurements": {"summary": "No measurement of wetting was found for these crystals, so the values are unchecked. On insulating oxides and halides, the same method's changes were 0.73 J/m² off, against 0.84 for predicting none.", "properties": {}}, "work_of_adhesion_J_per_m2": 0.92, "work_to_part_J_per_m2": 1.52, "work_to_part_before_sides_relax_J_per_m2": 1.77, "work_to_part_by_PET_MAD_J_per_m2": 1.13, "given_back_as_sides_relax_J_per_m2": {"film": 0.23, "ceramic": 0.02}, "contact_angle_degrees": 0, "metal_surface_energy_J_per_m2": 0.46, "ceramic_surface_energy_mean_of_both_faces_J_per_m2": 2.61, "first_layer_above_highest_ceramic_atom_angstrom": 2.27, "first_layer_to_nearest_ceramic_atom": {"Cd–Si": {"least_angstrom": 2.67, "mean_angstrom": 2.83, "film_atoms": 14, "film_atoms_near_the_least": 13, "near_means_within_angstrom": 0.35}, "Cd–Mo": {"least_angstrom": 2.93, "mean_angstrom": 3.49, "film_atoms": 14, "film_atoms_near_the_least": 6, "near_means_within_angstrom": 0.35}}, "in_the_top_angstrom_of_a_cell_of_the_bare_face": "1 Si and 1 Mo", "area_angstrom2": 107.9, "film_principal_strains": [0.0318, -0.0212], "angle_as_laid_between_film_shortest_in_plane_bond_and_face_shortest_repeat_degrees": 23.8, "k_mesh": [3, 3, 1], "crystals": ["MoSi₂ is indexed in I4/mmm, with a = 3.197 Å, c = 7.811 Å, as DFT relaxed it. It started from the Crystallography Open Database's entry 1010282, which PET-MAD relaxed first."], "structure_relaxed_by_PET_MAD": {"cell_angstrom": [[-10.157, -2.989, 0.0], [5.628, -8.968, 0.0], [0.0, 0.0, 29.422]], "elements": ["Si", "Si", "Si", "Si", "Si", "Si", "Si", "Si", "Mo", "Mo", "Mo", "Mo", "Mo", "Mo", "Mo", "Mo", "Si", "Si", "Si", "Si", "Si", "Si", "Si", "Si", "Si", "Si", "Si", "Si", "Si", "Si", "Si", "Si", "Mo", "Mo", "Mo", "Mo", "Mo", "Mo", "Mo", "Mo", "Si", "Si", "Si", "Si", "Si", "Si", "Si", "Si", "Si", "Si", "Si", "Si", "Si", "Si", "Si", "Si", "Mo", "Mo", "Mo", "Mo", "Mo", "Mo", "Mo", "Mo", "Si", "Si", "Si", "Si", "Si", "Si", "Si", "Si", "Cd", "Cd", "Cd", "Cd", "Cd", "Cd", "Cd", "Cd", "Cd", "Cd", "Cd", "Cd", "Cd", "Cd", "Cd", "Cd", "Cd", "Cd", "Cd", "Cd", "Cd", "Cd", "Cd", "Cd", "Cd", "Cd", "Cd", "Cd", "Cd", "Cd", "Cd", "Cd", "Cd", "Cd", "Cd", "Cd", "Cd", "Cd", "Cd", "Cd", "Cd", "Cd", "Cd", "Cd", "Cd", "Cd", "Cd", "Cd", "Cd", "Cd", "Cd", "Cd", "Cd", "Cd", "Cd", "Cd"], "positions_angstrom": [[-2.176, -7.721, 5.5], [-6.689, -7.721, 5.5], [-1.044, -4.731, 5.5], [-5.556, -4.731, 5.5], [0.088, -1.742, 5.5], [-4.424, -1.742, 5.5], [-3.308, -10.71, 5.5], [2.337, -7.721, 5.5], [0.042, -6.853, 6.389], [-4.47, -6.853, 6.389], [1.174, -3.863, 6.389], [-3.338, -3.863, 6.389], [-7.851, -3.863, 6.389], [-2.206, -0.874, 6.389], [-1.09, -9.842, 6.389], [-5.603, -9.842, 6.389], [1.122, -8.97, 7.295], [-3.391, -8.97, 7.295], [2.254, -5.981, 7.295], [-2.259, -5.981, 7.295], [-6.772, -5.981, 7.295], [-1.127, -2.992, 7.295], [-5.639, -2.992, 7.295], [-10.152, -2.992, 7.295], [-1.127, -8.119, 8.276], [-5.64, -8.119, 8.276], [0.005, -5.129, 8.276], [-4.507, -5.129, 8.276], [1.138, -2.14, 8.276], [-3.375, -2.14, 8.276], [-2.259, -11.108, 8.276], [3.386, -8.119, 8.276], [1.132, -7.266, 9.281], [-3.38, -7.266, 9.281], [2.265, -4.276, 9.281], [-2.248, -4.276, 9.281], [-6.761, -4.276, 9.281], [-1.116, -1.287, 9.281], [0.0, -10.255, 9.281], [-4.513, -10.255, 9.281], [-1.142, -6.418, 10.287], [-5.654, -6.411, 10.276], [-0.002, -3.408, 10.288], [-4.512, -3.411, 10.272], [-9.029, -3.42, 10.285], [2.241, -9.394, 10.303], [-2.265, -9.393, 10.28], [3.382, -6.408, 10.282], [0.007, -8.548, 11.267], [-4.49, -8.544, 11.25], [1.143, -5.576, 11.241], [-3.382, -5.571, 11.233], [-7.88, -5.553, 11.252], [-2.232, -2.561, 11.256], [-6.744, -2.567, 11.242], [4.53, -8.558, 11.261], [-2.262, -7.678, 12.223], [-6.777, -7.697, 12.19], [-1.141, -4.703, 12.191], [-5.646, -4.7, 12.148], [0.01, -1.721, 12.231], [-4.505, -1.7, 12.224], [-3.388, -10.682, 12.169], [2.255, -7.692, 12.217], [-0.037, -6.798, 13.099], [-4.595, -6.816, 13.099], [1.109, -3.856, 13.041], [-3.452, -3.836, 13.04], [-7.898, -3.812, 13.096], [-2.27, -0.834, 13.114], [-1.205, -9.837, 13.1], [-5.656, -9.8, 13.056], [-15.958, -7.963, 15.049], [-11.072, -6.363, 14.826], [-7.683, -7.287, 15.293], [-4.756, -7.714, 15.769], [-12.596, -8.804, 14.727], [-9.849, -9.248, 15.898], [-6.974, -10.034, 15.45], [-4.022, -10.645, 15.085], [-11.998, -11.453, 15.441], [-9.088, -11.928, 14.72], [-6.102, -12.754, 15.893], [-8.898, -4.552, 15.582], [-11.347, -14.268, 15.719], [-14.054, -5.657, 15.495], [-7.265, -5.801, 17.917], [-12.319, -7.404, 17.466], [-9.364, -7.917, 18.506], [-6.406, -8.546, 18.329], [-14.393, -9.377, 18.508], [-11.497, -10.081, 18.406], [-8.454, -10.813, 18.166], [-5.493, -11.302, 18.413], [-13.554, -12.247, 17.959], [-10.573, -12.847, 18.377], [-7.624, -13.64, 18.465], [-10.312, -5.224, 18.298], [-2.559, -12.027, 18.468], [-15.359, -6.705, 18.076], [-15.704, -8.296, 21.137], [-10.626, -6.802, 21.137], [-7.645, -7.442, 21.137], [-4.664, -8.083, 21.137], [-12.724, -8.937, 21.137], [-9.743, -9.578, 21.137], [-6.762, -10.218, 21.137], [-3.782, -10.859, 21.137], [-11.841, -11.713, 21.137], [-8.861, -12.353, 21.137], [-5.88, -12.994, 21.137], [-8.528, -4.666, 21.137], [-10.959, -14.489, 21.137], [-13.606, -6.161, 21.137], [-7.24, -5.805, 23.922], [-12.319, -7.3, 23.922], [-9.338, -7.94, 23.922], [-6.357, -8.581, 23.922], [-14.417, -9.435, 23.922], [-11.436, -10.076, 23.922], [-8.455, -10.716, 23.922], [-5.475, -11.357, 23.922], [-13.534, -12.211, 23.922], [-10.554, -12.852, 23.922], [-7.573, -13.492, 23.922], [-10.221, -5.164, 23.922], [-2.494, -11.998, 23.922], [-15.299, -6.659, 23.922]]}, "structure_relaxed_by_DFT": {"cell_angstrom": [[-10.157, -2.989, 0.0], [5.628, -8.968, 0.0], [0.0, 0.0, 29.422]], "elements": ["Si", "Si", "Si", "Si", "Si", "Si", "Si", "Si", "Mo", "Mo", "Mo", "Mo", "Mo", "Mo", "Mo", "Mo", "Si", "Si", "Si", "Si", "Si", "Si", "Si", "Si", "Si", "Si", "Si", "Si", "Si", "Si", "Si", "Si", "Mo", "Mo", "Mo", "Mo", "Mo", "Mo", "Mo", "Mo", "Si", "Si", "Si", "Si", "Si", "Si", "Si", "Si", "Si", "Si", "Si", "Si", "Si", "Si", "Si", "Si", "Mo", "Mo", "Mo", "Mo", "Mo", "Mo", "Mo", "Mo", "Si", "Si", "Si", "Si", "Si", "Si", "Si", "Si", "Cd", "Cd", "Cd", "Cd", "Cd", "Cd", "Cd", "Cd", "Cd", "Cd", "Cd", "Cd", "Cd", "Cd", "Cd", "Cd", "Cd", "Cd", "Cd", "Cd", "Cd", "Cd", "Cd", "Cd", "Cd", "Cd", "Cd", "Cd", "Cd", "Cd", "Cd", "Cd", "Cd", "Cd", "Cd", "Cd", "Cd", "Cd", "Cd", "Cd", "Cd", "Cd", "Cd", "Cd", "Cd", "Cd", "Cd", "Cd", "Cd", "Cd", "Cd", "Cd", "Cd", "Cd", "Cd", "Cd"], "positions_angstrom": [[-2.176, -7.721, 5.5], [-6.689, -7.721, 5.5], [-1.044, -4.731, 5.5], [-5.556, -4.731, 5.5], [0.088, -1.742, 5.5], [-4.424, -1.742, 5.5], [-3.308, -10.71, 5.5], [2.337, -7.721, 5.5], [0.042, -6.853, 6.389], [-4.47, -6.853, 6.389], [1.174, -3.863, 6.389], [-3.338, -3.863, 6.389], [-7.851, -3.863, 6.389], [-2.206, -0.874, 6.389], [-1.09, -9.842, 6.389], [-5.603, -9.842, 6.389], [1.122, -8.97, 7.295], [-3.391, -8.97, 7.295], [2.254, -5.981, 7.295], [-2.259, -5.981, 7.295], [-6.772, -5.981, 7.295], [-1.127, -2.992, 7.295], [-5.639, -2.992, 7.295], [-10.152, -2.992, 7.295], [-1.127, -8.119, 8.276], [-5.64, -8.119, 8.276], [0.005, -5.129, 8.276], [-4.507, -5.129, 8.276], [1.138, -2.14, 8.276], [-3.375, -2.14, 8.276], [-2.259, -11.108, 8.276], [3.386, -8.119, 8.276], [1.132, -7.266, 9.281], [-3.38, -7.266, 9.281], [2.265, -4.276, 9.281], [-2.248, -4.276, 9.281], [-6.761, -4.276, 9.281], [-1.116, -1.287, 9.281], [0.0, -10.255, 9.281], [-4.513, -10.255, 9.281], [-1.14, -6.416, 10.282], [-5.65, -6.415, 10.269], [-0.002, -3.411, 10.287], [-4.513, -3.413, 10.263], [-9.027, -3.424, 10.28], [2.244, -9.395, 10.296], [-2.264, -9.394, 10.274], [3.381, -6.409, 10.279], [-0.009, -8.547, 11.246], [-4.505, -8.547, 11.244], [1.132, -5.571, 11.238], [-3.394, -5.567, 11.218], [-7.892, -5.548, 11.243], [-2.243, -2.561, 11.245], [-6.76, -2.566, 11.234], [4.517, -8.547, 11.252], [-2.29, -7.668, 12.207], [-6.8, -7.69, 12.181], [-1.167, -4.699, 12.185], [-5.674, -4.689, 12.13], [-0.017, -1.71, 12.222], [-4.534, -1.695, 12.203], [-3.417, -10.675, 12.149], [2.226, -7.685, 12.204], [-0.062, -6.8, 13.069], [-4.624, -6.798, 13.068], [1.09, -3.847, 13.018], [-3.484, -3.826, 12.999], [-7.929, -3.799, 13.084], [-2.299, -0.825, 13.084], [-1.239, -9.823, 13.074], [-5.685, -9.797, 13.055], [-16.001, -7.948, 15.04], [-10.989, -6.42, 14.873], [-7.702, -7.324, 15.257], [-4.84, -7.763, 15.745], [-12.676, -8.785, 14.728], [-9.896, -9.273, 15.883], [-6.986, -10.079, 15.511], [-3.97, -10.672, 15.058], [-12.038, -11.43, 15.439], [-9.108, -11.984, 14.731], [-6.029, -12.774, 15.793], [-8.807, -4.54, 15.64], [-11.245, -14.192, 15.788], [-13.958, -5.733, 15.52], [-7.222, -5.823, 17.878], [-12.312, -7.379, 17.542], [-9.361, -7.901, 18.502], [-6.408, -8.568, 18.382], [-14.415, -9.374, 18.504], [-11.534, -10.065, 18.392], [-8.517, -10.768, 18.202], [-5.52, -11.336, 18.39], [-13.582, -12.258, 17.921], [-10.62, -12.835, 18.519], [-7.63, -13.562, 18.419], [-10.313, -5.218, 18.309], [-2.557, -12.041, 18.486], [-15.346, -6.67, 18.064], [-15.709, -8.284, 21.131], [-10.63, -6.79, 21.131], [-7.65, -7.43, 21.131], [-4.669, -8.071, 21.131], [-12.728, -8.925, 21.131], [-9.748, -9.566, 21.131], [-6.767, -10.206, 21.131], [-3.786, -10.847, 21.131], [-11.846, -11.701, 21.131], [-8.865, -12.342, 21.131], [-5.885, -12.982, 21.131], [-8.532, -4.654, 21.131], [-10.963, -14.477, 21.131], [-13.611, -6.149, 21.131], [-7.244, -5.793, 23.917], [-12.323, -7.288, 23.917], [-9.343, -7.929, 23.917], [-6.362, -8.569, 23.917], [-14.421, -9.423, 23.917], [-11.441, -10.064, 23.917], [-8.46, -10.704, 23.917], [-5.479, -11.345, 23.917], [-13.539, -12.199, 23.917], [-10.558, -12.84, 23.917], [-7.577, -13.48, 23.917], [-10.225, -5.153, 23.917], [-2.499, -11.986, 23.917], [-15.304, -6.647, 23.917]]}, "work_of_adhesion_is_capped": "The calculated work to part is larger than the metal's own work of cohesion, so the work of adhesion is the latter. The work to part is the interface's, and a margin of under about 0.1 J/m² doesn't settle which would break first.", "run_times": ["search of a film's placings with PET-MAD (128 atoms): 160 s on 16 vCPUs (AMD EPYC).", "r²SCAN+rVV10 relaxation of a slab, 5 runs (56 to 128 atoms): 32 to 1,331 s each on 16 vCPUs (AMD EPYC, Intel Xeon)."]}